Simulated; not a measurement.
{"title": "Diffusion of Be through TiSi₂, by Si vacancies", "series": ["Be in silicides, on a non-metal's site", "Guests in TiSi₂, on the Si site"], "method": "Plane-wave PAW DFT in our DFT code, in a neutral periodic cell of the ideal crystal, of fixed size, at 0 K, with no zero-point energy or spin–orbit coupling. The learned potential PET-OMat-S 1.0 proposed starting structures, and gives none of the values. r²SCAN relaxed them with quicker settings: a 2×2×2 k-mesh, a smearing of 0.2 eV, coarser grids, larger cores for a host's late metals, and plane waves that fade out around 390 eV. r²SCAN's energies are single points at those structures, on a 6×6×5 mesh (interpolated from a coarser one) with that cutoff at 390 eV and a search for lower electronic and magnetic states, and are extrapolated from a smearing of 0.1 eV to none. PBEsol, RPBE and optB86b-vdW gave single points on the coarse mesh, with spin only where r²SCAN has moments and with those structures stretched to each one's own lattice, and take r²SCAN's correction for the mesh.", "search": "The potential found 33 forms and tried 95 paths between them. r²SCAN then made 22 relaxations, screened the saddles that could matter by single points, and made 13 climbing-image elastic bands, from bent starts. No saddle's vibrations were calculated. The search allows one vacancy, within 5.5 Å of the guest, and at most one host atom on a wrong site, so it leaves out clusters of vacancies. This is diffusion through the perfect lattice, while in a real film grain boundaries are often much faster.", "definitions": "The migration barrier is the highest saddle of the lowest path found on which the guest can travel without end, over the defect's lowest form. The pair has to travel as a whole, so the vacancy must also get round the guest, or leave it and come back. A binding energy is positive where the two attract. The activation energies are the highest saddle over the lone guest on its site, with and without the cost of making the vacancy, and hold at low temperature while few guests are paired. But where a vacancy costs less than the binding energy, most guests on these sites are paired in equilibrium, so the one with equilibrium vacancies counts from the pair, and equals the migration barrier. Clusters aren't allowed for. A guest that prefers another sort of site has to pay that difference too. A removed host atom goes to a reservoir at either of two limits. Each is where the host meets that pure element (hexagonal close-packed Ti; diamond-cubic Si) or, if that comes first, where the other element's vacancies cost nothing. Each method has its own limits, which are named as in r²SCAN. These are outer bounds, which ignore antisites, the host's other compounds and any that the guest would form. A relaxation volume is by how much the defect would swell the crystal at a fixed shape (which the bulk modulus also assumes), and directions are on the conventional cell's three axes.", "known_errors": "Against measurements, the main method's activation energies with equilibrium vacancies, taken at a pure element's chemical potential or midway between the two and not at these records' narrower limits, were 51% off on average (2.25 eV, and at worst 101% too high, for Mo in MoSi₂) for 10 cases in TiC, ZrC, NbC, NiAl, MoSi₂, TiSi₂, CoSi₂ and TiN, and 9 were too high. That misses our mark for the values. The other functionals erred alike. The cell's size and the search's limits explain a part. The rest, which wasn't tested, is probably that real samples are off stoichiometry, and diffuse by clusters of defects or along boundaries. So diffusion in a real film may be many decades faster. The barrier wasn't checked apart from the other terms. In tests, a final mesh 1.6 times as dense moved 9 barriers by 0.01 eV on average (0.4% of their size, and 0.03 eV at most), and 21 vacancies' formation energies by 0.03 eV on average (1.4% of their size, and 0.13 eV at most). Cells of twice the size moved 14 barriers by 0.09 eV on average (3.0% of their size, and 0.39 eV at most), and 12 vacancies' formation energies by 0.07 eV on average (2.3% of their size, and 0.29 eV at most). VASP in our DFT code's place moved 7 barriers by 0.01 eV on average (0.3% of their size, and 0.02 eV at most), and 4 vacancies' formation energies by 0.01 eV on average (0.3% of their size, and 0.02 eV at most). The search can miss a lower path or form. Of 53 routes that a test searched again, twice as hard and with other potentials, 4 ended with a saddle or a resting form over 0.1 eV lower, and 2 with one that much higher, by up to 23% of the barrier. Binding energies are less sure in proportion. The denser mesh moved 7 of them by 0.03 eV on average (9% of their size, and 0.06 eV at most), and the larger cells moved 10 by 0.04 eV (10%, and 0.14 eV at most).", "host": {"name": "TiSi₂", "structure": "the C54 phase", "space_group": "Fddd (70)", "r²SCAN lattice constants, Å": [4.779, 8.227, 8.523], "r²SCAN bulk modulus, GPa": 151, "supercell": "96 sites, at least 11.85 Å from their images", "formation energy, eV per atom": {"r²SCAN": -0.53, "PBEsol": -0.67, "RPBE": -0.52, "optB86b-vdW": -0.55}, "r²SCAN mean Bader charges, e": {"Ti": 1.25, "Si": -0.62}, "r²SCAN chemical potentials, in eV from the pure elements'": {"Ti-rich": {"Ti": 0.0, "Si": -0.79}, "Si-rich": {"Ti": -1.59, "Si": 0.0}}}, "values": {"migration barrier, eV": {"r²SCAN": 0.73, "PBEsol": 0.69, "RPBE": 0.67, "optB86b-vdW": 0.66}, "vacancy's formation energy, eV": {"against pure Si": {"r²SCAN": 2.46, "PBEsol": 2.91, "RPBE": 2.34, "optB86b-vdW": 2.54}, "Ti-rich": {"r²SCAN": 1.67, "PBEsol": 1.91, "RPBE": 1.56, "optB86b-vdW": 1.72}, "Si-rich": {"r²SCAN": 2.46, "PBEsol": 2.91, "RPBE": 2.34, "optB86b-vdW": 2.54}}, "activation energy with equilibrium vacancies, eV": {"Ti-rich": {"r²SCAN": 2.35, "PBEsol": 2.58, "RPBE": 2.22, "optB86b-vdW": 2.36}, "Si-rich": {"r²SCAN": 3.14, "PBEsol": 3.59, "RPBE": 3.0, "optB86b-vdW": 3.19}}, "binding energy of the lowest pair, eV": {"r²SCAN": 0.05, "PBEsol": 0.01, "RPBE": 0.01, "optB86b-vdW": 0.02}, "activation energy at a fixed concentration of vacancies, eV": {"r²SCAN": 0.68, "PBEsol": 0.68, "RPBE": 0.66, "optB86b-vdW": 0.64}, "r²SCAN binding energy of a pair 4.89 Å apart, partly with the quicker settings, eV": -0.01, "the path's highest hop that moves the guest": {"in which": "the guest moves 3.38 Å", "its top over the lowest pair, eV": {"r²SCAN": 0.73, "PBEsol": 0.69, "RPBE": 0.67, "optB86b-vdW": 0.66}}, "directions": "That barrier is for travel in all three dimensions.", "agreement": "r²SCAN, PBEsol, RPBE and optB86b-vdW put the migration barrier from 0.66 to 0.73 eV, a spread of 10% of r²SCAN's value."}, "rates": {"about": "Each is log₁₀ of a rate in s⁻¹, as ν exp(−E/kT) with that functional's energy. ν is 5.6 THz, the frequency in a sine-shaped well of the limiting hop's r²SCAN height, length and mass. That leaves out the entropy and the number of equivalent hops, which can add two or more decades, and an error of 0.1 eV is 0.75 decades at 400 °C.", "one pair's passages over the highest saddle": {"100 °C": {"r²SCAN": 2.9, "PBEsol": 3.4, "RPBE": 3.7, "optB86b-vdW": 3.8}, "400 °C": {"r²SCAN": 7.3, "PBEsol": 7.6, "RPBE": 7.7, "optB86b-vdW": 7.8}, "800 °C": {"r²SCAN": 9.3, "PBEsol": 9.5, "RPBE": 9.6, "optB86b-vdW": 9.6}}}, "the lowest form, in r²SCAN": {"form": "The guest is on a site of Si, 0.47 Å from its centre. Empty site: Si (2.9 Å from the guest).", "guest's nearest atoms' distances, Å": {"Si": [2.28, 2.38, 2.7, 2.79, 2.93], "Ti": [2.48, 2.58, 2.6, 2.65]}, "guest's Bader charge, e": 0.86, "guest's Bader volume, Å³": 6.7, "guest's moment, μB": 0.0, "relaxation volume, Å³": -0.6, "atoms around the guest (x y z from it, Å)": "Si -0.86 0.93 1.90; Si -2.06 -1.15 -0.26; Ti 1.50 -0.44 1.92; Ti 0.30 -2.55 -0.27; Ti -0.90 -0.45 -2.40; Ti -2.10 1.61 -0.24; Si -0.86 -1.76 1.86; Si 2.55 -1.08 -0.29; Si 0.31 2.90 -0.22; Ti 2.69 1.59 -0.23; Si 1.48 2.29 1.88; Si 1.48 -1.77 -2.39; Si -0.80 2.24 -2.33"}, "the highest saddle, in r²SCAN": {"on a hop in which": "the guest moves 3.38 Å", "guest's nearest atoms' distances, Å": {"Ti": [2.48, 2.48], "Si": [2.5, 2.52, 2.53, 2.54]}, "guest's Bader charge, e": 0.83, "guest's Bader volume, Å³": 7.7, "guest's moment, μB": 0.0, "relaxation volume, Å³": 0.3, "atoms around the guest (x y z from it, Å)": "Ti -1.91 -1.10 -1.15; Ti 1.90 1.11 1.15; Si 0.53 -2.19 -1.10; Si -0.54 2.20 1.10; Si 1.69 -1.59 1.01; Si -1.70 1.60 -1.01; Ti -0.61 -3.02 1.04; Ti 0.60 3.03 -1.03; Ti 2.99 -0.99 -1.07; Ti -3.00 1.01 1.08; Ti 0.57 -0.97 3.17; Ti -0.58 0.99 -3.17"}, "path": {"about": "Energies here are r²SCAN's with the quicker settings, over form A, which is the lowest with the final ones. These hops can be repeated without end, and each round advances the guest by 2.44 Å along [1 0 -1] on average.", "forms": {"A": {"energy, eV": 0.0, "form": "The guest is on a site of Si, 0.47 Å from its centre. Empty site: Si (2.9 Å from the guest)."}, "B": {"energy, eV": 0.16, "form": "The guest is on a site of Si, 0.24 Å from its centre. Empty or shared sites: Si (2.7 Å from the guest), Si (3.4 Å from the guest). An atom of Si lies off the sites, 2.24 Å from the guest."}, "C": {"energy, eV": 0.17, "form": "The guest is on a site of Si, 0.05 Å from its centre. Empty site: Si (3.2 Å from the guest)."}, "D": {"energy, eV": 0.14, "form": "The guest is on a site of Si, 0.07 Å from its centre. Empty site: Si (2.7 Å from the guest)."}}, "hops": [{"from": "A", "to": "B", "in which": "an atom of Si moves 1.56 Å", "top, eV": 0.22}, {"from": "B", "to": "C", "in which": "an atom of Si moves 1.1 Å", "top, eV": 0.21}, {"from": "C", "to": "D", "in which": "an atom of Si moves 2.54 Å", "top, eV": 0.65}, {"from": "D", "to": "C", "in which": "an atom of Si moves 2.54 Å", "top, eV": 0.65}, {"from": "C", "to": "B", "in which": "an atom of Si moves 1.1 Å", "top, eV": 0.21}, {"from": "B", "to": "A", "in which": "an atom of Si moves 1.56 Å", "top, eV": 0.22}, {"from": "A", "to": "A", "in which": "the guest moves 3.38 Å", "top, eV": 0.68}]}, "run_times": ["r²SCAN relaxation of the perfect supercell, in our DFT code (96 atoms): 31 s on 16 vCPUs (AMD EPYC).", "r²SCAN single points at the full cutoff, on the fine mesh with a search for lower electronic states, and on the coarse mesh, in our DFT code, 2 runs (95 to 96 atoms): 373 to 463 s each on 16 vCPUs (AMD EPYC).", "single points in PBEsol, RPBE, optB86b-vdW, in our DFT code, 2 runs (95 to 96 atoms): 45 to 50 s each on 8 vCPUs (AMD EPYC).", "relaxations of a reference crystal or molecule in each functional, in our DFT code, 8 runs (2 to 8 atoms): 5 to 85 s each on 8 vCPUs (AMD EPYC).", "a search for forms and paths with the learned potential PET-OMat-S 1.0, which only proposes structures (95 atoms): 445 s on 8 vCPUs (AMD EPYC).", "a stretch of the search for the lowest path, which is many r²SCAN relaxations and elastic bands, in our DFT code (95 atoms): 246 s on one H100.", "r²SCAN single points at the full cutoff, on the fine mesh with a search for lower electronic states, and on the coarse mesh, in our DFT code, 7 runs (95 to 96 atoms): 23 to 33 s each on one H100.", "single points in PBEsol, RPBE, optB86b-vdW, in our DFT code, 2 runs (95 to 96 atoms): 10 to 24 s each on one H100.", "a search for single sites' forms with the learned potential PET-OMat-S 1.0, which only proposes structures, 2 runs (95 to 96 atoms): 43 to 204 s each on 4 vCPUs (AMD EPYC, Intel Xeon).", "r²SCAN relaxations of one site, in our DFT code, 2 runs (95 to 96 atoms): 40 to 213 s each on 8 vCPUs (AMD EPYC)."]}